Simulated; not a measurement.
{"formula": "W10O29", "space_group": "P2/m", "property": "relaxed structure and ground state", "method": {"name": "BEEF-vdW", "program": "VASP 6.6.1", "in_general": "The crystal is relaxed with density functional theory in VASP, a plane-wave PAW code, using BEEF-vdW, a nonlocal van der Waals functional that was trained on molecules, solids and surfaces, with spin. DFT starts from a learned potential's guess (PET-MAD or PET-OMat) where that lies near the starting structure, and from the starting structure too where the guess goes far. A few collinear magnetic orders are tried wherever a moment survives, and the relaxation keeps the starting symmetry unless such an order lowers it. All this is at 0 K, for perfectly ordered crystals, without zero-point energy, spin–orbit coupling or a Hubbard U. VASP gives the energies, forces and stresses, and our own optimiser moves the atoms and the cell, with the stress corrected for the finite cutoff."}, "structure": {"cell": {"a": 12.28, "b": 3.801, "c": 23.919, "beta": 94.97}, "sites": [["W", "2m", 0.0103, 0, 0.8246], ["W", "2m", 0.1157, 0, 0.3289], ["W", "2m", 0.1422, 0, 0.974], ["W", "2m", 0.1759, 0, 0.6195], ["W", "2m", 0.2361, 0, 0.4854], ["W", "2m", 0.2785, 0, 0.1223], ["W", "2m", 0.3024, 0, 0.7741], ["W", "2m", 0.404, 0, 0.2749], ["W", "2m", 0.4307, 0, 0.9261], ["W", "2m", 0.4753, 0, 0.5684], ["O", "1a", 0, 0, 0], ["O", "1d", 0.5, 0, 0], ["O", "2m", 0.0387, 0, 0.638], ["O", "2m", 0.0501, 0, 0.2589], ["O", "2m", 0.0804, 0, 0.8959], ["O", "2m", 0.1273, 0, 0.5316], ["O", "2m", 0.1262, 0, 0.1536], ["O", "2m", 0.1636, 0, 0.7915], ["O", "2m", 0.1713, 0, 0.416], ["O", "2m", 0.2101, 0, 0.0505], ["O", "2m", 0.2508, 0, 0.6873], ["O", "2m", 0.2547, 0, 0.3119], ["O", "2m", 0.2907, 0, 0.9487], ["O", "2m", 0.3236, 0, 0.5742], ["O", "2m", 0.3355, 0, 0.2057], ["O", "2m", 0.3686, 0, 0.8449], ["O", "2m", 0.4016, 0, 0.4789], ["O", "2m", 0.4179, 0, 0.1023], ["O", "2m", 0.4581, 0, 0.743], ["O", "2m", 0.4652, 0, 0.3617], ["O", "2n", 0.0208, 0.5, 0.8178], ["O", "2n", 0.1066, 0.5, 0.3383], ["O", "2n", 0.1443, 0.5, 0.9733], ["O", "2n", 0.1845, 0.5, 0.6105], ["O", "2n", 0.2534, 0.5, 0.4877], ["O", "2n", 0.27, 0.5, 0.1283], ["O", "2n", 0.3125, 0.5, 0.7658], ["O", "2n", 0.3954, 0.5, 0.2846], ["O", "2n", 0.4367, 0.5, 0.9226], ["O", "2n", 0.4755, 0.5, 0.5628]], "relaxed_in": "BEEF-vdW", "starting_structure": "a measured one from the Crystallography Open Database", "before_relaxation": {"space_group": "P2/m", "cell": {"a": 12.1, "b": 3.78, "c": 23.4, "beta": 95}, "sites": [["W", "2m", 0.019, 0, 0.822], ["W", "2m", 0.11, 0, 0.331], ["W", "2m", 0.147, 0, 0.974], ["W", "2m", 0.178, 0, 0.618], ["W", "2m", 0.24, 0, 0.483], ["W", "2m", 0.273, 0, 0.128], ["W", "2m", 0.308, 0, 0.771], ["W", "2m", 0.403, 0, 0.28], ["W", "2m", 0.437, 0, 0.923], ["W", "2m", 0.47, 0, 0.568], ["O", "1a", 0, 0, 0], ["O", "1d", 0.5, 0, 0], ["O", "2m", 0.034, 0, 0.643], ["O", "2m", 0.046, 0, 0.255], ["O", "2m", 0.083, 0, 0.898], ["O", "2m", 0.105, 0, 0.525], ["O", "2m", 0.127, 0, 0.153], ["O", "2m", 0.163, 0, 0.796], ["O", "2m", 0.175, 0, 0.407], ["O", "2m", 0.21, 0, 0.051], ["O", "2m", 0.243, 0, 0.694], ["O", "2m", 0.257, 0, 0.306], ["O", "2m", 0.292, 0, 0.948], ["O", "2m", 0.313, 0, 0.578], ["O", "2m", 0.338, 0, 0.204], ["O", "2m", 0.372, 0, 0.847], ["O", "2m", 0.4, 0, 0.474], ["O", "2m", 0.418, 0, 0.103], ["O", "2m", 0.452, 0, 0.745], ["O", "2m", 0.467, 0, 0.356], ["O", "2n", 0.019, 0.5, 0.822], ["O", "2n", 0.11, 0.5, 0.331], ["O", "2n", 0.147, 0.5, 0.974], ["O", "2n", 0.178, 0.5, 0.618], ["O", "2n", 0.24, 0.5, 0.483], ["O", "2n", 0.273, 0.5, 0.128], ["O", "2n", 0.308, 0.5, 0.771], ["O", "2n", 0.403, 0.5, 0.28], ["O", "2n", 0.437, 0.5, 0.923], ["O", "2n", 0.47, 0.5, 0.568]]}}, "values": {"volume_Å3_per_atom": 14.26, "density_g_per_cm3": 6.87, "formation_energy_eV_per_atom": -2.143, "band_gap_eV": 0.0, "magnetic_order": "none"}, "measured": ["Measured at an unlisted temperature: a = 12.100 Å, b = 3.780 Å, c = 23.400 Å and β = 95.00° (Arkiv foer Kemi 1, 513, 1949; COD 1538317). The relaxed volume is 4.3% larger. In the measured cell, the relaxed fractional coordinates put every atom within 0.30 Å of its measured place. One W atom's nearest neighbours in the measured crystal include O at 1.88 Å, and in the relaxed one those two lie 2.15 Å apart, while another O has come from 1.90 to 1.78 Å."], "notes_on_the_results": {"notes": ["Relaxed W₁₀O₂₉: space group P2/m, 78 atoms in the primitive cell, 14.26 Å³ per atom, 6.87 g/cm³", "Neighbours: W1, W2, W3, W6, W7, W8 and W9 have 6 O at 1.78 to 2.15 Å [WO₆ octahedron, uneven bonds, angles 81 to 99°]. W4 and W5 have 6 O at 1.78 to 2.30 Å [WO₆ octahedron, uneven bonds, angles 72 to 107°]. W10 has 6 O (5 at 1.77 to 1.96 and 1 at 2.25 Å) [WO₆ octahedron, uneven bonds, angles 74 to 106°]. O1, O2, O5, O10, O13, O16, O18, O21, O22, O23, O24, O25, O26, O27, O28, O29 and O30 have 2 W at 1.82 to 2.03 Å (164 to 180° apart). O3, O4, O7, O8, O9, O11, O12, O15, O19 and O20 have 2 W (1 at 1.77 to 1.80 and 1 at 2.06 to 2.15 Å) (167 to 176° apart). O6 has 2 W at 1.81 and 2.14 Å (116° apart). O14 has 3 W (1 at 1.88, 1 at 2.19 and 1 at 2.30 Å). O17 has 3 W (1 at 1.96, 1 at 2.05 and 1 at 2.25 Å). The shortest W–W distance is 3.35 Å.", "DFT ends in this structure both from the starting structure and from a learned potential's guess.", "Formation energy: −2.143 eV per atom, from bcc W (space group Im-3m) and O₂ molecules.", "Magnetism: no moments. No lower state came from starting with parallel or opposed spins. A doubled cell would be over our limit of 80 atoms, and so spins that are one cell apart couldn't be opposed, as in W–W pairs at 3.80 Å. Moments that survive only when those are opposed would have been missed.", "Band gap (BEEF-vdW): none, so it is a metal. Its Fermi level lies about 0.7 eV above a gap of about 1.1 eV, with 4 electrons between them for every 78 atoms. The density of states at the Fermi level, averaged over about 0.1 eV, is 0.12 per eV per atom."]}, "run_times": {"this_calculation": ["The learned potential PET-MAD, first guess at the structure, which DFT may not use (78 atoms): 38 s on 4 vCPUs (AMD EPYC).", "VASP, BEEF-vdW single point, 11 runs (78 atoms): from 12 min (21 k-points, light settings) to 1.8 h (48 k-points) on 32 vCPUs, summing to 7.6 h.", "The learned potential PET-OMat, finite-difference Hessian to precondition DFT's relaxation, 2 runs (78 atoms): 30 to 41 s each on 4 vCPUs (Intel Xeon).", "VASP, BEEF-vdW relaxation, 2 runs (78 atoms): 4.5 h (10 k-points, 15 steps) and 5.3 h (20 k-points, 8 steps) on 32 vCPUs.", "VASP, BEEF-vdW single point with band energies (78 atoms, 48 k-points, bands at 55 k-points): 6.5 h on 32 vCPUs (AMD EPYC).", "Together these used 765 vCPU-hours."]}}